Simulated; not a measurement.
{"formula": "HfNb3O6", "space_group": "R-3", "property": "point defect", "of": {"defect": "Hf vacancy"}, "method": {"name": "r²SCAN supercell at one k-point, searched from several starting structures in PBEsol, corrected for its size, and set against HSE06's band edges", "program": "VASP 6.6.1, with our DFT code for the band edges and the permittivity, and pydefect 0.10.1 for the correction", "known_error": "This sort of defect wasn't checked systematically, but donors' levels deeper than 0.1 eV were 0.4 eV from measured ones on average, and anion vacancies' 0.6 eV; formation energies were 0.5 eV off for Schottky and Frenkel pairs, nearly all in halides, and a like calculation of neutral oxygen vacancies was 0.8 eV off."}, "notes": ["Charges from +4 to −4 were calculated, in a supercell of 80 atoms whose images lie 10.6 Å apart. There, at one k-point, VASP relaxed 27 defect structures with PBEsol, and then, with r²SCAN, the best at each charge that the defect held. A relaxation stops, often at its first step in the second functional, once it is predicted to gain under 4 meV more in the first or 8 meV in the second, and that gain is counted. One that runs out of steps may have up to 50 meV left. The size correction (after Kumagai and Oba) uses a static permittivity of 12.9 to 13.1 by axis.", "O₂ is taken as no richer than at 1000 K and 1 bar, and all else is at 0 K.", "The remaining notes are on the crystal's structure and ground state.", "The gap in r²SCAN is typically 20 to 30% too narrow, by our tests."], "caution": "Some of these results are doubtful; see the notes after them.", "values": {"host_band_gap_eV": 2.0, "stable_charges": null, "transition_levels": [{"charges": "-2/-4", "above_valence_band_eV": null, "below_conduction_band_eV": null}], "formation_energy_with_fermi_level_at_valence_band_top_eV": {"-2": null, "-4": 8.45}, "formation_energy_with_fermi_level_in_mid_gap_eV": 4.45, "growth_for_these_energies": {"favours_the_defect": "most", "chemical_potentials_from_elements_at_0_K_eV": {"Hf": -3.81}, "in_equilibrium_with": ["solid NbO₂ from the Materials Project"]}, "opposite_growth": {"chemical_potentials_from_elements_at_0_K_eV": {"Hf": -2.96}, "in_equilibrium_with": ["solid HfO₂ from the Materials Project", "solid NbO from the Materials Project"], "adds_to_formation_energy_eV": 0.85}}, "structure": {"cell": {"a": 8.152, "c": 14.552}, "sites": [["Hf", "6c", 0, 0, 0.2246], ["Nb", "18f", 0.0212, 0.21, 0.4226], ["O", "18f", 0.0222, 0.204, 0.6726], ["O", "18f", 0.0818, 0.5044, 0.8305]], "relaxed_in": "r²SCAN", "starting_structure": "a guess, made by putting other elements into another crystal's structure, and relaxing or resizing it with learned potentials"}, "ground_state": {"method": "r²SCAN", "program": "our DFT code", "energy_above_hull_meV_per_atom": 0, "magnetic_order": "none"}, "notes_on_the_results": {"notes": ["Aligned by the mean electrostatic potential, HSE06's valence-band top lies 0.35 eV below r²SCAN's, and its conduction-band bottom 0.37 eV above r²SCAN's, whose gap is 1.29 eV with the supercell's settings. These values leave out spin–orbit coupling, which hardly changes the ground state's gap. Unless it is said below, a deep level stays put while those edges move, so its depth changes by that edge's shift.", "The level (−2/−4) isn't given: a further hole may well be held like the one before it, but this method can't show how deeply. At a charge of +3, +2 and 0 the hole has a wide orbital made of the band's own states, so that hole's energy is counted from the valence-band top, and moves with it from r²SCAN to HSE06. It isn't clear whether one of its orbitals shifts with a band edge from r²SCAN to HSE06, which leaves its level (+3/+2) unsettled.", "At a charge of 0, its 6 nearest O (at first 2.01 to 2.18 Å away) move by up to 0.3 Å outwards. At a charge of +2, its 6 nearest O (at first 2.01 to 2.18 Å away) move about 0.25 Å outwards. At a charge of +3, with one unpaired electron and 63% of the atoms' spin on seven Nb, its 6 nearest O (at first 2.01 to 2.18 Å away) move about 0.25 Å outwards. At a charge of −4, its 6 nearest O (at first 2.01 to 2.18 Å away) move by 0.1 to 0.3 Å outwards.", "At a charge of 0 the defect can capture an electron from the conduction-band bottom, which frees 1.08 eV. Its luminescence isn't settled, since its level (0/−1) turns on whether one of its orbitals moves with a band edge, which is in doubt, so these numbers are only for information. The atoms then move, by 1.9 amu^½ Å in mass-weighted distance, and give 0.41 eV to phonons, so the emission peaks at 0.67 eV. Of that relaxation, 0.09 eV is the correction for the cell's size, mostly for the ions' polarisation beyond it. The motion and its forces are only those within the cell. By the forces that set off that motion, the phonons' mean energy is 42 meV, and so the Huang–Rhys factor is 9.7. That makes the band 0.31 eV wide at half its height in the cold, and 0.38 eV at 300 K. The two states' parabolas cross 0.28 eV up, which is the classical barrier to capture without light. Any error in HSE06's gap passes into these energies. This capture is at the level (0/−1), 0.92 eV above the valence-band top and 1.08 eV below the conduction-band bottom. That isn't among the levels above, since the state at a charge of −1 misses being stable by 0.26 eV where it comes nearest. In that state, with one unpaired electron and 53% of the atoms' spin on three Nb, its 6 nearest O (at first 2.01 to 2.18 Å away) move by up to 0.3 Å outwards.", "These further numbers aren't settled. By r²SCAN's own states, at +4, +3, +2, +1, 0, −1 and −4, (0/−4) lies 0.66 eV above the valence-band top. A carrier in a wide orbital is counted from its band edge there, and moves with it from r²SCAN to HSE06. The energy of so spread a hole depends on the cell. At its one k-point, the perfect crystal's highest filled level lies 0.11 eV below the valence-band top. With a calculated band mass of 2.9 free-electron masses, a hydrogen-like model would bind the hole at a charge of −3 by roughly 3.6 eV, though it doesn't hold for so tight an orbit.", "The energy at a charge of +3 turns on whether one of its orbitals shifts with a band edge from r²SCAN to HSE06, so neither that nor its levels are settled. Two or more of the vacancy's holes can bond the anions around it in many ways, and the search began from few of those. In our tests on cations' vacancies a wider one lowered some states by over 1 eV, and changed the stable charges of 25 of 38, mostly by adding a positive one low in the gap. So at the charges that hold that many holes the energy may be too high, and a stable charge or a level may be missing or wrong. A charge of −3 may be stable too, since there is only a bound on its energy. Whether a charge more positive than −2 is stable isn't known, since that turns on an energy that this method can't give.", "These numbers aren't settled, and are only for information. The charges that came out stable are +3, +2, 0 and −4. With the Fermi level at the valence-band top, the formation energy came out at 5.02 eV at a charge of +4, 4.72 eV at +3, 5.09 eV at +2, 6.12 eV at +1, 5.82 eV at 0, 6.74 eV at −1 and 7.95 eV or less at −2. A bound isn't a run's energy, but that of the next charge with a weakly bound carrier added. Counted from the valence-band top, the runs put the level (+3/+2) at 0.36 eV, the level (+2/0) at 0.37 eV and the level (0/−4) at 0.66 eV.", "The size correction reaches 2.5 eV, so the energy at a charge of −4 is less sure."]}, "run_times": {"this_property": ["Our DFT code, r²SCAN single point (20 atoms, 50 k-points): 10 s on 4 vCPUs (Intel Xeon).", "Our DFT code, HSE06 single point with band energies (20 atoms, 4×4×4 k-mesh, bands at 1 k-point): 80 s on 16 vCPUs (Intel Xeon).", "Our DFT code, r²SCAN single point with band energies (20 atoms, 81 k-points, bands at 4 k-points): 19 s on 4 vCPUs (Intel Xeon).", "Our DFT code, r²SCAN DFPT Γ-point phonons, permittivity and Born charges with their ground state (20 atoms, 80 k-points, 6×6×6 k-mesh for the field's response in a reduced basis): 13 min on 16 vCPUs (Intel Xeon).", "pydefect, finite-size charge corrections, 31 runs: 2 to 4 s each on 4 vCPUs (Intel Xeon), summing to 69 s.", "Its runs, timed or not, include those on the perfect crystal, and any on an element, but not those behind its hull of competing phases."]}}